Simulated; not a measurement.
{"series": "dissociative adsorption, as the site changes (reaction: AsH₂C(CH₃)₃(g) → AsHC(CH₃)₃* + H*; crystal: Si; face: (110); cover of the other sites: H)", "what_changes": "the site", "about": "These values are gathered from the members' own records, and the series may have further members that aren't given here. A pair of members is compared in the methods that have both. The methods disagree on it if two put it in opposite orders, each by more than any stated margin, and it's otherwise too close to tell if one is within that margin. Signs are counted likewise. A percentage is null where the mean size is within the margin. Agreement between methods doesn't show that they're right.", "quantities": [{"quantity": "the adsorption energy, in eV", "methods_and_checks": [{"for": ["at two bonded surface atoms (bare Si and bare Si)"], "about": "Plane-wave PAW DFT on slabs in the DFT code, with no zero-point terms. A learned potential proposed the structures, r²SCAN+rVV10 converged them, and any other method is a single point on those. This sort of step missed our check against measurements. Against 3 measured activation energies of hydrides' and HCl's sticking on Si(001) and Ge(001), with zero-point terms added and the lowest of our mechanisms for each, r²SCAN+rVV10 was off by 0.33 eV on average (98% of their mean size), and too low in each. On the same structures the error was 0.26 eV (77%) in HSE06-D3(BJ), 0.21 eV (62%) in rev-vdW-DF2, 0.19 eV (57%) in RPBE. An apparent activation energy of sticking is only a rough measure of the saddle's energy from the gas. RPBE has no dispersion term, so can put a state that dispersion binds, as it does a large adsorbed molecule, far too high. The methods' agreement is therefore also counted without it. A value “on a cluster” is a hybrid's on the slab, corrected to the named method on a cluster that is cut from it, and so isn't independent of that hybrid's."}, {"for": ["at two top atoms that face each other across a trough (bare Si and bare Si)"], "about": "Plane-wave PAW DFT on slabs in the DFT code, with no zero-point terms. A learned potential proposed the structures, r²SCAN+rVV10 converged them, and any other method is a single point on those. This sort of step missed our check against measurements. Against 3 measured activation energies of hydrides' and HCl's sticking on Si(001) and Ge(001), with zero-point terms added and the lowest of our mechanisms for each, r²SCAN+rVV10 was off by 0.33 eV on average (98% of their mean size), and too low in each. On the same structures the error was 0.26 eV (77%) in HSE06-D3(BJ), 0.21 eV (62%) in rev-vdW-DF2, 0.19 eV (57%) in RPBE. An apparent activation energy of sticking is only a rough measure of the saddle's energy from the gas. RPBE has no dispersion term, so can put a state that dispersion binds, as it does a large adsorbed molecule, far too high. The methods' agreement is therefore also counted without it."}], "members": [{"member": "at two bonded surface atoms (bare Si and bare Si)", "r²SCAN+rVV10": -1.25, "CCSD(T) on a cluster": -1.28, "HSE06-D3(BJ)": -1.49, "rev-vdW-DF2": -1.08, "RPBE": -0.25, "ωB97M-V on a cluster": -1.34}, {"member": "at two top atoms that face each other across a trough (bare Si and bare Si)", "r²SCAN+rVV10": -1.12, "HSE06-D3(BJ)": -1.42, "rev-vdW-DF2": -1.17, "RPBE": -0.31}], "agreement": {"margin": 0.03, "all methods but CCSD(T) on a cluster and RPBE and ωB97M-V on a cluster": {"on_each_member's_sign": {"agree": 2, "disagree": 0}, "on_each_pair's_order": {"agree": 0, "disagree": 1}}, "all methods": {"on_each_member's_sign": {"agree": 2, "disagree": 0}, "on_each_pair's_order": {"agree": 0, "disagree": 1}}, "HSE06-D3(BJ) against r²SCAN+rVV10": {"on_each_member's_sign": {"agree": 2, "disagree": 0}, "on_each_pair's_order": {"agree": 1, "disagree": 0}, "mean_difference": -0.27, "mean_absolute_difference_as_percent_of_the_mean_size": 22.8, "mean_absolute_difference_in_changes_between_members_as_percent_of_their_mean_size": 46.2}, "rev-vdW-DF2 against r²SCAN+rVV10": {"on_each_member's_sign": {"agree": 2, "disagree": 0}, "on_each_pair's_order": {"agree": 0, "disagree": 1}, "mean_difference": 0.06, "mean_absolute_difference_as_percent_of_the_mean_size": 9.3, "mean_absolute_difference_in_changes_between_members_as_percent_of_their_mean_size": 169.2}, "RPBE against r²SCAN+rVV10": {"on_each_member's_sign": {"agree": 2, "disagree": 0}, "on_each_pair's_order": {"agree": 0, "disagree": 1}, "mean_difference": 0.905, "mean_absolute_difference_as_percent_of_the_mean_size": 76.4, "mean_absolute_difference_in_changes_between_members_as_percent_of_their_mean_size": 146.2}}}, {"quantity": "the reaction energy, in eV", "methods_and_checks": [{"for": ["at two bonded surface atoms (bare Si and bare Si)"], "about": "Plane-wave PAW DFT on slabs in the DFT code, with no zero-point terms. A learned potential proposed the structures, r²SCAN+rVV10 converged them, and any other method is a single point on those. This sort of step missed our check against measurements. Against 3 measured activation energies of hydrides' and HCl's sticking on Si(001) and Ge(001), with zero-point terms added and the lowest of our mechanisms for each, r²SCAN+rVV10 was off by 0.33 eV on average (98% of their mean size), and too low in each. On the same structures the error was 0.26 eV (77%) in HSE06-D3(BJ), 0.21 eV (62%) in rev-vdW-DF2, 0.19 eV (57%) in RPBE. An apparent activation energy of sticking is only a rough measure of the saddle's energy from the gas. RPBE has no dispersion term, so can put a state that dispersion binds, as it does a large adsorbed molecule, far too high. The methods' agreement is therefore also counted without it. A value “on a cluster” is a hybrid's on the slab, corrected to the named method on a cluster that is cut from it, and so isn't independent of that hybrid's."}, {"for": ["at two top atoms that face each other across a trough (bare Si and bare Si)"], "about": "Plane-wave PAW DFT on slabs in the DFT code, with no zero-point terms. A learned potential proposed the structures, r²SCAN+rVV10 converged them, and any other method is a single point on those. This sort of step missed our check against measurements. Against 3 measured activation energies of hydrides' and HCl's sticking on Si(001) and Ge(001), with zero-point terms added and the lowest of our mechanisms for each, r²SCAN+rVV10 was off by 0.33 eV on average (98% of their mean size), and too low in each. On the same structures the error was 0.26 eV (77%) in HSE06-D3(BJ), 0.21 eV (62%) in rev-vdW-DF2, 0.19 eV (57%) in RPBE. An apparent activation energy of sticking is only a rough measure of the saddle's energy from the gas. RPBE has no dispersion term, so can put a state that dispersion binds, as it does a large adsorbed molecule, far too high. The methods' agreement is therefore also counted without it."}], "members": [{"member": "at two bonded surface atoms (bare Si and bare Si)", "r²SCAN+rVV10": -2.71, "HSE06-D3(BJ)": -2.85, "rev-vdW-DF2": -2.48, "RPBE": -1.64}, {"member": "at two top atoms that face each other across a trough (bare Si and bare Si)", "r²SCAN+rVV10": -2.71, "HSE06-D3(BJ)": -2.92, "rev-vdW-DF2": -2.7, "RPBE": -1.81}], "agreement": {"margin": 0.03, "all methods but RPBE": {"on_each_member's_sign": {"agree": 2, "disagree": 0}, "on_each_pair's_order": {"agree": 0, "disagree": 0, "too_close_to_tell": 1}}, "all methods": {"on_each_member's_sign": {"agree": 2, "disagree": 0}, "on_each_pair's_order": {"agree": 0, "disagree": 0, "too_close_to_tell": 1}}, "HSE06-D3(BJ) against r²SCAN+rVV10": {"on_each_member's_sign": {"agree": 2, "disagree": 0}, "on_each_pair's_order": {"agree": 0, "disagree": 0, "too_close_to_tell": 1}, "mean_difference": -0.175, "mean_absolute_difference_as_percent_of_the_mean_size": 6.5, "mean_absolute_difference_in_changes_between_members_as_percent_of_their_mean_size": null}, "rev-vdW-DF2 against r²SCAN+rVV10": {"on_each_member's_sign": {"agree": 2, "disagree": 0}, "on_each_pair's_order": {"agree": 0, "disagree": 0, "too_close_to_tell": 1}, "mean_difference": 0.12, "mean_absolute_difference_as_percent_of_the_mean_size": 4.4, "mean_absolute_difference_in_changes_between_members_as_percent_of_their_mean_size": null}, "RPBE against r²SCAN+rVV10": {"on_each_member's_sign": {"agree": 2, "disagree": 0}, "on_each_pair's_order": {"agree": 0, "disagree": 0, "too_close_to_tell": 1}, "mean_difference": 0.985, "mean_absolute_difference_as_percent_of_the_mean_size": 36.3, "mean_absolute_difference_in_changes_between_members_as_percent_of_their_mean_size": null}}}]}